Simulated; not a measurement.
{"compound": "Ti(OCH2tBu)2(C6H6NO)2", "formula": "C22H34N2O4Ti", "g_per_mol": 438.4, "ligands_with_charges_guessed_from_their_bond_lengths": {"OCH2tBu": "CC(C)(C)C[O-], bound by 1 O", "C6H6NO": "[O-]Cc1ccccn1, bound by 1 N and 1 O"}, "crystal": "The start is a measured structure (at 168 K, Timothy J. Boyle et al., 2007, doi:10.1021/ic0618798; COD 4307345). As it's used here, it's in Cc and is made of molecules, with 2 C22H34N2O4Ti in a primitive cell.", "method": "Plane-wave PAW DFT in VASP 6.6.1, at 520 eV, without spin–orbit coupling. rev-vdW-DF2 relaxed the crystal, with its cell and in its starting symmetry unless a mode at Γ proved clearly unstable, and the free molecule. r²SCAN-D4, r²SCAN+rVV10 and, in all but the dearest crystals, PBE0-D4 are single points on those structures. The compound is taken to stay this crystal and to evaporate whole: melting, other crystal forms, the loss of a ligand and decomposition weren't calculated, so a value doesn't show that it can be sublimed. Each molecule is in a cube that keeps it over 9 Å from its images, with a dipole correction. The crystal's k-mesh is 2×2×2 for its energies, in a primitive cell of 9.9×10.1×12.4 Å, and repeats over at least 10.5 Å for its relaxation. PBE0's exact exchange is cut off at 7 Å in both phases. No larger or smaller molecule was tried in the vapour. Its vibrations weren't calculated, so it has no vapour pressure, and the crystal's stability is untested.", "known_errors": ["In a check against measurements, rev-vdW-DF2 met our marks for enthalpies and temperatures, but missed our mark for changes between like compounds. They're mostly halides, carbonyls, cyclopentadienyls and β-diketonates, with no amide or alkoxide. Some vibrations, single points and gases' shapes were redone after its first scores.", "On 69 measured crystals the enthalpy's mean error was 13% in rev-vdW-DF2, 13% in r²SCAN-D4, 19% in r²SCAN+rVV10 and 11% in PBE0-D4, with biases of +8%, +3%, +17% and +3%. Part of that is the measurements', as two of one compound differ by 13% on average, in the 39 that have several. In rev-vdW-DF2 the change between 92 like pairs was off by 14 kJ/mol (81% of its mean size), with the right sign in 40 of the 53 changes of 10 kJ/mol or more.", "On 29, the kelvins at which a measured pressure is reached were off by 8%, 12%, 8% and 12%, in that order of methods, and the pressures by a mean 1.0, 1.6, 1.0 and 1.7 powers of ten. For the 16 metal-organics, hypothetical packings included, log10 of the calculated pressure over the measured one averaged +1.2, +1.9, +0.1 and +2.4, and 9 M(acac)3's entropies of sublimation were 12 to 20% too high, which r²SCAN+rVV10's high enthalpies offset.", "Hypothetical packings were off by 24% in 25 enthalpies and 15% in 6 temperatures, in rev-vdW-DF2. The worst temperature, ZrBr4's, was off by -44%.", "A second DFT program, our DFT code, repeated 44 early crystals' static energies on the same structures. It differed by a mean 1.5% in r²SCAN+rVV10, but was always lower in rev-vdW-DF2: by 4 to 7% for compounds with carbon, and by up to 18% for halides.", "In small crystals, 680 eV (six tested) or finer grids (five) moved the static energies by 0.6% at most. Another 3 Å on the least vacuum and the mesh's least repeat (eleven) moved them by up to 0.3%, or 2% in SbI3. A larger cell for the vibrations moved six crystals' entropies by up to 1.6%, and their lowest optical modes by up to 7%, but in 39 whose first cell had forces of over 0.04 eV/Å it moved the entropy by up to 6%, and in 17 of those a low mode by 10 to 58%. ", "For a random 30 early molecules of over 35 atoms, a longer search of the gas's shapes, from another seed, gained at most 0.6 kJ/mol (0.3% of the static energy). "], "spin": {"net_unpaired_electrons": "0", "about": "No other spin of the crystal's own molecule was calculated."}, "sublimation": [{"change": "Ti(OCH2tBu)2(C6H6NO)2, crystal → Ti(OCH2tBu)2(C6H6NO)2, gas", "static_energy_kJ_per_mol": {"rev-vdW-DF2": 177.0, "r²SCAN-D4": 166.4, "r²SCAN+rVV10": 187.6, "PBE0-D4": 159.0, "range": "28.6 kJ/mol, 17% of their mean size"}, "enthalpy_at_298_K_kJ_per_mol_guessed_as_2RT_less": {"rev-vdW-DF2": 172.1, "r²SCAN-D4": 161.4, "r²SCAN+rVV10": 182.6, "PBE0-D4": 154.1, "range": "28.5 kJ/mol, 17% of their mean size"}}], "parts_of_the_first_static_energy_kJ_per_mol": {"parting_the_rigid_molecules_in_rev-vdW-DF2": 184.1, "their_relaxing_in_the_gas_in_rev-vdW-DF2": -7.0, "the_D4_term_of_r²SCAN-D4": 96.6, "the_D4_term_of_PBE0-D4": 158.1}, "in_rev-vdW-DF2": {"mean_bonds_Å": {"measured": {"Ti–O": 1.873, "Ti–N": 2.25}, "relaxed_crystal": {"Ti–O": 1.895, "Ti–N": 2.256}, "gas": {"Ti–O": 1.886, "Ti–N": 2.271}}, "crystal": {"density_g_per_cm3": 1.274, "short_contacts_between_molecules_Å": {"O···H": 2.44, "C···H": 2.78, "H···H": 2.25, "Ti···C": 4.17}, "space_group": "C2/c", "hall_symbol": "-C 2yc", "cell_Å_and_degrees": [10.13, 22.701, 9.938, 90.0, 90.559, 90.0], "fractional_sites": "Ti 0.0000 0.6949 0.2500; O 0.0269 0.7148 0.4372; O 0.1429 0.6435 0.2540; N 0.8584 0.7693 0.2912; C 0.6877 0.8582 0.3710; C 0.6766 0.8335 0.2424; C 0.7848 0.8374 0.4589; C 0.7638 0.7891 0.2067; C 0.8686 0.7925 0.4154; C 0.9764 0.7649 0.5000; C 0.1338 0.5472 0.4481; C 0.3764 0.5654 0.4887; C 0.2943 0.5317 0.2620; C 0.2480 0.6341 0.3444; C 0.2628 0.5691 0.3859; H 0.6198 0.8926 0.4040; H 0.6013 0.8473 0.1696; H 0.7916 0.8542 0.5617; H 0.7589 0.7679 0.1081; H 0.0547 0.7986 0.5173; H 0.9372 0.7541 0.6011; H 0.0505 0.5534 0.3774; H 0.1115 0.5712 0.5417; H 0.6411 0.0000 0.4734; H 0.3942 0.5194 0.5189; H 0.3545 0.5909 0.5803; H 0.4691 0.5827 0.4461; H 0.3863 0.5466 0.2143; H 0.2139 0.5347 0.1869; H 0.8072 0.9849 0.2895; H 0.2328 0.6611 0.4361; H 0.3422 0.6488 0.2978"}, "gas": {"Ti(OCH2tBu)2(C6H6NO)2": {"search": "The learned potential OrbMol-v2 relaxed 56 shaken starts, with any groups turned, and no other isomer tried. DFT relaxed the shape that it has in the crystal's start, and the potential's lowest. The first ended lower, by 0.6 kJ/mol.", "ligand_atoms_at_bonding_distance": "Ti has 2 N and 4 O", "dipole_D": 8.1, "structure_Å": "Ti 0.002 -0.002 -0.073; O -1.255 -1.399 0.377; O 1.237 1.415 0.376; O 0.949 -1.155 -1.149; O -0.893 1.104 -1.240; N -1.284 0.848 1.595; N 1.207 -0.778 1.688; C -3.063 1.687 3.553; C 2.890 -1.531 3.761; C -2.044 2.537 3.110; C 1.893 -2.400 3.308; C -3.177 0.419 2.993; C 3.032 -0.288 3.155; C -1.175 2.078 2.128; C 1.071 -1.985 2.268; C -2.267 0.031 2.006; C 2.170 0.057 2.110; C -2.286 -1.304 1.300; C 2.224 1.361 1.349; C -0.713 -2.358 -3.230; C 0.756 -4.389 -3.041; C 1.734 -2.196 -3.782; C -0.608 4.255 -3.257; C 0.867 2.219 -3.290; C -1.552 2.031 -3.950; C 0.996 -2.534 -1.403; C -0.926 2.471 -1.555; C 0.691 -2.866 -2.879; C -0.552 2.740 -3.028; H -3.761 2.016 4.325; H 3.551 -1.826 4.579; H -1.926 3.541 3.519; H 1.755 -3.386 3.753; H -3.963 -0.270 3.309; H 3.804 0.415 3.477; H -0.359 2.687 1.730; H 0.275 -2.611 1.858; H -2.232 -2.112 2.067; H -3.277 -1.426 0.806; H 2.134 2.200 2.078; H 3.237 1.462 0.898; H -0.780 -1.269 -3.090; H -1.473 -2.825 -2.581; H -0.961 -2.593 -4.278; H 0.551 -4.678 -4.084; H 0.012 -4.889 -2.399; H 1.754 -4.777 -2.774; H 2.748 -2.567 -3.557; H 1.731 -1.106 -3.636; H 1.523 -2.405 -4.844; H -1.616 4.653 -3.055; H -0.353 4.499 -4.301; H 0.106 4.782 -2.603; H 1.596 2.714 -2.627; H 1.163 2.409 -4.335; H 0.926 1.137 -3.101; H -1.556 0.948 -3.757; H -2.575 2.411 -3.788; H -1.291 2.195 -5.008; H 0.255 -3.056 -0.761; H 2.007 -2.919 -1.148; H -0.215 3.020 -0.901; H -1.948 2.866 -1.364"}}}, "run_times": ["r²SCAN single point on a molecule, to choose its spin, in VASP (63 atoms): 117 s on 16 vCPUs (AMD EPYC).", "rev-vdW-DF2 relaxation of a crystal and its cell in VASP (126 atoms): 1,429 s on 16 vCPUs (AMD EPYC).", "single points on a crystal, up to r²SCAN+rVV10, in VASP (126 atoms): 2,257 s on 16 vCPUs (AMD EPYC).", "single points on a crystal, up to PBE0, in VASP (126 atoms): 25,221 s on 32 vCPUs (AMD EPYC).", "rev-vdW-DF2 single point on a molecule in its crystal's shape, in VASP (63 atoms): 178 s on 16 vCPUs (Intel Xeon).", "a search of a molecule's shapes, with the learned potential OrbMol-v2 (63 atoms): 366 s on 8 vCPUs (AMD EPYC).", "rev-vdW-DF2 relaxation of a molecule in VASP, 2 runs (63 atoms): 803 to 2,489 s each on 16 vCPUs (Intel Xeon).", "single points on a molecule, up to r²SCAN+rVV10, in VASP (63 atoms): 963 s on 16 vCPUs (AMD EPYC).", "single points on a molecule, up to PBE0, in VASP (63 atoms): 478 s on 16 vCPUs (Intel Xeon)."]}